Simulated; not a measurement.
{"formula": "C30H44S4", "space_group": "P-1", "property": "orbital make-up of the electronic states", "method": {"name": "r²SCAN+rVV10, with Löwdin's projections of the states", "program": "our DFT code", "known_error": "In our tests on 61 crystals, our DFT code and VASP agreed within 0.05 eV on a centre and 1 point on a share nine times in ten, but another choice of orbitals often changes a share by 10 to 60% of itself, and typically moves a centre by 0.1 eV, or by 0.3 for an early metal's d and 0.7 for a metal's p."}, "notes": ["Our DFT code projects the states on free atoms' orbitals, made orthogonal by Löwdin's method, and our own script averages over energy, so counts and shares are approximate.", "A shell's centre is the mean energy of the middle 80% of its filled states, over all its element's atoms, and its marks are the means around their 10% and 90% points. Its count includes its share of the bonds, so a formally empty shell has one too.", "Energies are from the valence-band top, and states are counted down to −12 eV, or −17 for C 2p and S 3p. A shell may have gaps between its marks, so its centre is a mean and needn't be a level. Weight in a distant band can pull a mark far out, and the centre too.", "The shares of the highest filled and the lowest empty state are means over any states that are degenerate with them. Those within 0.3 eV can differ, since a flatter band nearby can outweigh that state.", "The rest of the states lies in shells that aren't named, such as most elements' outer s, or in no orbital, as between the atoms.", "The remaining notes are on the crystal's structure and ground state.", "In a crystal of molecules, the gap in r²SCAN+rVV10 was typically 35 to 45% narrower than by G₀W₀ in our tests."], "values": {"filled_shells": {"C 2p": {"electrons_per_atom": 3.2, "centre_eV": -5.22, "lower_mark_eV": null, "upper_mark_eV": -2.1}, "H 1s": {"electrons_per_atom": 0.7, "centre_eV": -5.06, "lower_mark_eV": -9.9, "upper_mark_eV": -2.5}, "S 3p": {"electrons_per_atom": 3.9, "centre_eV": -4.15, "lower_mark_eV": -8.7, "upper_mark_eV": -0.8}}, "shares_within_0.3_eV_of_the_valence_band_top_percent": {"C 2p": 91, "S 3p": 6, "H 1s": 1, "the rest": 2}, "shares_within_0.3_eV_of_the_conduction_band_bottom_percent": {"C 2p": 70, "S 3p": 23, "H 1s": 1, "the rest": 5}, "shares_of_the_highest_filled_state_percent": {"C 2p": 92, "S 3p": 6, "H 1s": 1, "the rest": 2}, "shares_of_the_lowest_empty_state_percent": {"C 2p": 69, "S 3p": 23, "H 1s": 2, "the rest": 6}}, "structure": {"cell": {"a": 8.284, "b": 8.941, "c": 10.487, "alpha": 112.02, "beta": 92.75, "gamma": 107.45}, "sites": [["C", "2i", 0.0249, 0.2903, 0.1048], ["C", "2i", 0.0369, 0.8423, 0.8546], ["C", "2i", 0.0501, 0.7419, 0.392], ["C", "2i", 0.0645, 0.0996, 0.2274], ["C", "2i", 0.1387, 0.3706, 0.6455], ["C", "2i", 0.1609, 0.6898, 0.4757], ["C", "2i", 0.2175, 0.921, 0.902], ["C", "2i", 0.2475, 0.3222, 0.7339], ["C", "2i", 0.2554, 0.2041, 0.2711], ["C", "2i", 0.2896, 0.8487, 0.9761], ["C", "2i", 0.3501, 0.8016, 0.5146], ["C", "2i", 0.3542, 0.1423, 0.3552], ["C", "2i", 0.4345, 0.4406, 0.778], ["C", "2i", 0.4557, 0.749, 0.6017], ["C", "2i", 0.4692, 0.9322, 0.0204], ["H", "2i", 0.0079, 0.1015, 0.3204], ["H", "2i", 0.0463, 0.9641, 0.1651], ["H", "2i", 0.0625, 0.8768, 0.4511], ["H", "2i", 0.0993, 0.7366, 0.2956], ["H", "2i", 0.111, 0.6927, 0.5714], ["H", "2i", 0.1565, 0.3745, 0.1244], ["H", "2i", 0.15, 0.5053, 0.7019], ["H", "2i", 0.1482, 0.5553, 0.4152], ["H", "2i", 0.1902, 0.3632, 0.5497], ["H", "2i", 0.1914, 0.3243, 0.827], ["H", "2i", 0.2401, 0.1889, 0.6752], ["H", "2i", 0.2726, 0.3393, 0.3333], ["H", "2i", 0.2984, 0.1449, 0.4484], ["H", "2i", 0.3116, 0.2005, 0.178], ["H", "2i", 0.3392, 0.0076, 0.2934], ["H", "2i", 0.3627, 0.9365, 0.5729], ["H", "2i", 0.4008, 0.7539, 0.6958], ["H", "2i", 0.4025, 0.7954, 0.4192], ["H", "2i", 0.4438, 0.5734, 0.839], ["H", "2i", 0.4422, 0.6137, 0.5432], ["H", "2i", 0.4938, 0.438, 0.6867], ["H", "2i", 0.4889, 0.5952, 0.158], ["S", "2i", 0.1328, 0.6816, 0.9895], ["S", "2i", 0.3694, 0.0937, 0.8878]], "relaxed_in": "r²SCAN+rVV10", "starting_structure": "a measured one from the Crystallography Open Database"}, "ground_state": {"method": "r²SCAN+rVV10", "program": "our DFT code", "energy_above_hull_meV_per_atom": 77, "magnetic_order": "none"}, "notes_on_the_results": {"notes": ["Part of C 2p lies far down, among the s bands, which pull its lower mark down to −11.1 eV, so that isn't given as a value."]}, "run_times": {"this_property": ["Our DFT code, r²SCAN+rVV10 single point with density of states (78 atoms, 48 k-points, 294-point k-mesh for the density of states): 2.4 min on 16 vCPUs (AMD EPYC)."]}}